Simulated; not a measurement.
{"formula": "MoPd6Au", "space_group": "P4/mmm", "property": "relaxed structure and formation energy", "method": {"name": "r²SCAN", "program": "dft", "known_error": "On alloys and other crystals with few anions or none in our tests, it missed measured formation enthalpies by 0.05 eV per atom and volumes by 1.5% on average. Its competing phases and elements may have used any of our builds. Put on one zero, their energies agreed within 0.13 meV per atom in nine of ten, but about one magnetic run in fifty ended in another state."}, "notes": ["A learned potential took the relaxation's first steps, and DFT finished it. No distortion of lower symmetry was looked for, except any that an order of spins or orbitals brings, so the crystal may be unstable against one.", "The values with spin–orbit coupling rest on a further run, with no atom moved and the spins started along c. All the others leave it out.", "The hull is built from a list of measured and predicted phases of these elements, in the same method. Most of those were relaxed by a learned potential and then loosely by DFT, which in a few left the potential's cell as it was.", "In our tests the cohesive energies of 22 transition metals missed by 0.4 eV per atom on average, and a compound carries its elements' errors in proportion.", "The states at the Fermi level are averaged over about 0.1 eV.", "A label such as Pd1 counts that element's sites, in the structure's order.", "The formation energy is relative to bcc Mo, fcc Pd (ferromagnetic in r²SCAN, unlike the real metal; the moments lower that metal by about 10 meV per Pd atom) and fcc Au.", "Our list of phases has no other structure of this formula, so none was compared."], "caution": "Some of these results are doubtful; see the notes after them.", "values": {"formation_energy_eV_per_atom": -0.102, "energy_above_hull_meV_per_atom": 0, "cohesive_energy_eV_per_atom": 4.31, "band_gap_eV": 0.0, "states_at_fermi_level_per_eV_per_atom": 0.48, "unenhanced_sommerfeld_coefficient_mJ_per_K2_per_mol_of_atoms": 1.14, "density_g_per_cm3": 12.72, "volume_Å3_per_atom": 15.2, "magnetic_order": "antiferromagnetic", "kind_of_order_is_decided_in_this_method": false, "net_moment_μB_per_formula_unit": 0.0, "formation_energy_with_spin_orbit_eV_per_atom": -0.103, "band_gap_with_spin_orbit_eV": 0.0, "states_at_fermi_level_with_spin_orbit_per_eV_per_atom": 0.49, "dimensions_of_bonding": 3, "is_polar": false, "nearest_neighbours_Å": {"Mo–Pd": 2.71, "Pd–Pd": 2.71, "Pd–Au": 2.78}, "neighbours": {"Mo": "12 Pd (8 at 2.71 and 4 at 2.78 Å) [cuboctahedron]", "Pd1": "8 Pd at 2.71 Å and 4 Mo at 2.78 Å [cuboctahedron]", "Pd2": "4 Au at 2.78 Å and 8 Pd at 2.86 Å [cuboctahedron]", "Pd3": "2 Mo at 2.71 Å, 8 Pd (2 at 2.71, 4 at 2.78 and 2 at 2.86 Å) and 2 Au at 2.86 Å [cuboctahedron]", "Au": "12 Pd (4 at 2.78 and 8 at 2.86 Å) [cuboctahedron]"}, "shortest_distances_of_other_pairs_Å": {"Mo–Mo": 3.93, "Au–Au": 3.93, "Mo–Au": 3.94}, "lowest_mixture_of_other_formulas": [{"formula": "MoPd8", "space_group": "I4/mmm", "share_of_atoms": 0.562, "formation_energy_eV_per_atom": -0.092, "structure_is_from": "Alexandria"}, {"formula": "PdAu", "space_group": "I4_1/amd", "share_of_atoms": 0.25, "formation_energy_eV_per_atom": -0.111, "structure_is_from": "our own calculations"}, {"formula": "MoPd2", "space_group": "Immm", "share_of_atoms": 0.188, "formation_energy_eV_per_atom": -0.079, "structure_is_from": "the Materials Project"}], "energy_above_that_mixture_meV_per_atom": -8}, "structure": {"cell": {"a": 3.926, "c": 7.889}, "sites": [["Mo", "1a", 0, 0, 0], ["Pd", "1c", 0.5, 0.5, 0], ["Pd", "1d", 0.5, 0.5, 0.5], ["Pd", "4i", 0, 0.5, 0.2372], ["Au", "1b", 0, 0, 0.5]], "relaxed_in": "r²SCAN", "before_relaxation": {"source": "a calculated one from the Alexandria database", "space_group": "P4/mmm", "cell": {"a": 3.968, "c": 7.938}, "sites": [["Mo", "1a", 0, 0, 0], ["Pd", "1c", 0.5, 0.5, 0], ["Pd", "1d", 0.5, 0.5, 0.5], ["Pd", "4i", 0, 0.5, 0.2374], ["Au", "1b", 0, 0, 0.5]]}}, "notes_on_the_results": {"notes": ["The magnetic order is undecided, since the lowest states are too close to rank with confidence. DFT often gives a metal weak moments that the real one lacks, so this one's may not be real."]}, "run_times": {"relaxation_and_ground_state": ["The learned potential PET-MAD, first guess at the structure, which DFT may not use (8 atoms): 11 s on 4 vCPUs (AMD EPYC).", "r²SCAN single point, 11 runs: from 7 s (8 atoms, 294 k-points, light settings) to 34 s (8 atoms, 800 k-points, spin-polarised) on 4 vCPUs (AMD EPYC), summing to 3.8 min.", "r²SCAN single point, 3 runs (16 atoms, spin-polarised): from 19 s (400 k-points) to 24 s (192 k-points, light settings) on 16 vCPUs (AMD EPYC), summing to 63 s.", "r²SCAN relaxation (8 atoms, 294 k-points, spin-polarised, 5 steps): 9 s on 16 vCPUs (AMD EPYC).", "r²SCAN single point with band energies (16 atoms, 400 k-points, bands at 99 k-points, spin-polarised): 51 s on 16 vCPUs (AMD EPYC).", "r²SCAN single point with density of states, 2 runs (16 atoms, 72 k-points, 576-point k-mesh for the density of states, spin-polarised): 17 to 20 s each on 16 vCPUs (AMD EPYC).", "r²SCAN+SOC single point with density of states (16 atoms, 72 k-points, 576-point k-mesh for the density of states): 49 s on 16 vCPUs (AMD EPYC).", "Together these used 72 vCPU-minutes."]}}